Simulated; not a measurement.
{"formula": "Tl2CdPuSe4", "space_group": "P2/m", "property": "band gap", "method": {"name": "HSE06, without phonons or spin–orbit coupling", "program": "dft", "known_error": "We have no test on such magnets, and in our tests on four magnetic dioxides of actinides HSE06 missed the measured gap by 0.3 eV on average."}, "notes": ["Whether the gap is direct is judged in the zone of the magnetic cell, which is twice as large as the crystal's primitive cell and folds its bands.", "Spin–orbit coupling, which is left out, may narrow or close this gap.", "In our tests on 202 insulators with thallium, it took 0.15 eV off the gap in the median, and up to 1.0.", "HSE06 with spin–orbit coupling isn't set up here for magnets.", "The remaining notes are on the crystal's structure and ground state.", "A partly filled 5f shell has several states in r²SCAN, and a calculation can end in one that is up to 0.1 eV per atom above the lowest, with another gap and another ranking of the magnetic orders.", "r²SCAN puts the filled 5f levels of plutonium too high and the empty ones too low, so the real gap may be much wider than r²SCAN's.", "r²SCAN+rVV10 can choose the wrong magnetic order, or give one to a crystal that really has none."], "caution": "The crystal's structure or ground state is in some doubt; see the notes after the results.", "structure": {"cell": {"a": 6.979, "b": 4.168, "c": 8.023, "beta": 108}, "sites": [["Tl", "1a", 0, 0, 0], ["Tl", "1e", 0.5, 0.5, 0], ["Cd", "1f", 0, 0.5, 0.5], ["Pu", "1g", 0.5, 0, 0.5], ["Se", "2m", 0.2378, 0, 0.7052], ["Se", "2n", 0.269, 0.5, 0.2887]], "relaxed_in": "r²SCAN+rVV10", "starting_structure": "a calculated one from the Alexandria database"}, "values": {"band_gap_eV": 0.38, "gap_type": "direct", "least_direct_gap_eV": 0.38, "band_gap_with_spin_orbit_eV": null}, "ground_state": {"method": "r²SCAN+rVV10", "program": "dft", "energy_above_hull_meV_per_atom": 31, "band_gap_eV": 0.24, "magnetic_order": "antiferromagnetic"}, "notes_on_the_results": {"notes": ["The remaining notes are on the crystal's structure and ground state.", "The ground state's moments on plutonium are the spins alone, without the orbital moments that spin–orbit coupling brings. The real moments on plutonium, and their order, may be quite different, or they may vanish."]}, "run_times": {"this_property": ["HSE06 single point with band energies, 3 runs (16 atoms, 3×3×3 k-mesh, spin-polarised): from 26 min (bands at 5 k-points) to 44 min (bands at 8 k-points) on 16 vCPUs (Intel Xeon), summing to 1.8 h.", "HSE06 single point with band energies (16 atoms, 3×3×3 k-mesh, bands at 8 k-points, spin-polarised): 13 min on 32 vCPUs (Intel Xeon).", "PBEsol+U single point, 2 runs (16 atoms, 9 k-points, spin-polarised): 33 to 73 s each on 4 vCPUs (Intel Xeon).", "PBEsol+U search for the lowest filling of the orbitals (16 atoms, 9 k-points, spin-polarised, light settings): 3.2 min on 4 vCPUs (Intel Xeon).", "Together these used 37 vCPU-hours."]}}